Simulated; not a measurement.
{"formula": "ZnAuF5", "space_group": "P-1", "property": "spin–orbit splittings at the band edges", "method": {"name": "r²SCAN with spin–orbit coupling", "program": "dft", "known_error": "In our tests on 11 semiconductors with no atom heavier than tellurium, r²SCAN's split-off energies were typically 5% under the measured ones (in Carrier and Wei, arXiv:cond-mat/0403409), while its gaps are usually too narrow, and its spin splittings have had only one test against measurement (Sakano et al., arXiv:1205.3005)."}, "notes": ["The bands, and so the gap, were made self-consistent with spin–orbit coupling, with no atom moved.", "The crystal has an inversion, which with time reversal keeps every level twofold, so no band's spins are split.", "Coordinates of k are in the reciprocal axes of the conventional cell.", "The remaining notes are on the crystal's structure and ground state.", "In our tests on compounds of Rh, Ir, Pd, Pt or Au with oxygen or a halogen, the gap in r²SCAN was typically 30 to 50% narrower than HSE06's, which may itself be too wide."], "values": {"r²SCAN_gap_without_the_coupling_eV": 2.14, "r²SCAN_gap_with_the_coupling_eV": 2.17, "valence_top_at": "zone-boundary point k = (0.5, 0, 0)", "conduction_bottom_at": "zone-boundary point k = (0, 0.5, −0.5)", "valence_spin_splitting_meV": 0, "valence_spin_splitting_coefficient_α_eV_Å": 0, "conduction_spin_splitting_meV": 0, "conduction_spin_splitting_coefficient_α_eV_Å": 0}, "structure": {"cell": {"a": 3.826, "b": 4.987, "c": 5.479, "alpha": 91.11, "beta": 98.07, "gamma": 109.31}, "sites": [["Zn", "1a", 0, 0, 0], ["Au", "1g", 0, 0.5, 0.5], ["F", "1d", 0.5, 0, 0], ["F", "2i", 0.1414, 0.3699, 0.8165], ["F", "2i", 0.1875, 0.2345, 0.3429]], "relaxed_in": "r²SCAN", "starting_structure": "a calculated one, made by putting other elements into a structure from the Materials Project or the Crystallography Open Database and relaxing it with the learned potential PET-OMat"}, "ground_state": {"method": "r²SCAN", "program": "dft", "energy_above_hull_meV_per_atom": 11, "magnetic_order": "none"}, "notes_on_the_results": {"notes": ["Without the coupling, neither edge is a threefold level that lies clear of the other bands, so no split-off energy is given."]}, "run_times": {"this_property": ["r²SCAN+SOC single point with band energies (7 atoms, 90 k-points, with a search for the band edges over many further k-points): 8 s on 16 vCPUs (AMD EPYC)."]}}